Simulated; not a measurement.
{"material": "amorphous SiO₂/largely crystalline HfO₂ with an oxide layer of 75% Tc and 25% Ge", "family": "dipole layers between amorphous silica and largely crystalline hafnia", "design": {"dopant": "Ge", "codopant": "Tc", "share": 75}, "added_cations_1e14_per_cm2": {"Ge": 1.81, "Tc": 5.44}, "method": "Learned potentials made this structure. NEP89 quenched the two films, and PET-MAD relaxed them, and then, with every mass set to 25 u, melted the middle of the stack at 5000 K, held it at 3200 K for 4.5 ps, cooled it to 1400 K in 9 ps and then to 100 K, and relaxed it. r²SCAN at 500 eV (PAW, Γ point, dipole correction) then relaxed it for up to 12 steps, towards 0.12 eV/Å. Atoms tagged 0 stayed where the potentials put them, and those tagged 2 moved as one body. The undoped stacks' and crystalline oxides' values were calculated beforehand in the DFT code, with the same PAW files. A threshold shift is the vacuum step of a blank, which is the same stack with a layer of HfO₂, less this stack's. In trials with Tc alone, no chain of bonds joined the silica to the hafnia in 8 of 11 cells. The shift of such a cell is that of two separate faces with the oxide between them, and not of a bonded gate stack.", "check_against_measurements": "This method missed its check: for six elements, differences between mean shifts were 0.32 V off, where 0.25 was allowed and predicting no change gives 0.44. That supports a large change's direction, and not its size. The other quantities are unchecked. No measured shift was compared for Ge. No measured shift was compared for Tc.", "limits": "There is no silicon channel, gate metal or fixed charge, and the layer was put at the interface by hand. The potentials have no explicit long-range electrostatics. PET-MAD's energies favour large dipoles more than r²SCAN's do, so it probably exaggerates differences between layers. The slab's free faces can set its gap. The melt's height is fixed by an assumed volume for each oxide, which the added thickness mostly repeats.", "note": "This is one small glass. Its step scatters from glass to glass by 0.6 to 1.2 V, depending on the layer, so only the mean of many is a prediction. A state's shares are as the DFT code divides it among the atoms, and another division would give other shares.", "zero_of_the_shifts": "The blank only adds HfO₂ to HfO₂, which should shift nothing, yet its vacuum step lies 0.26 ± 0.05 V from that of the stack with no layer, for an unknown cause. So the zero of these shifts is unsure by about that much, and those from the blank were mostly more negative than the measured ones.", "r2SCAN": {"vacuum_step_hafnia_less_silica_eV": -3.019, "slab_gap_eV": 0.521, "highest_filled_state_shares": {"O": 0.96, "Si": 0.03, "Hf": 0.0, "Ge": 0.0, "Tc": 0.01}, "lowest_empty_state_shares": {"O": 0.47, "Si": 0.0, "Hf": 0.03, "Ge": 0.01, "Tc": 0.5}, "threshold_shift_V": 1.519, "largest_force_left_eV_per_angstrom": 0.22, "dopants": {"Ge": {"effective_coordination_number": 4.42, "oxygen_bond_angstrom": 1.793, "share_of_its_oxygens_on_Si": 0.33, "share_of_its_oxygens_on_Hf": 0.56}, "Tc": {"effective_coordination_number": 3.98, "oxygen_bond_angstrom": 1.736, "share_of_its_oxygens_on_Si": 0.12, "share_of_its_oxygens_on_Hf": 0.31}}, "Si_O_Si_bridges": 45, "oxygens_on_one_Si": 6, "O_O_bonds": 0}, "structure_from_the_learned_potentials": {"cell_angstrom": [10.5, 10.5, 32.0], "elements": "O Si O O O O Si O O O Si O O O Si O O Si O Si O Si O O O Si O Si Si O Si Si O O O O Si O O O O O Si O O O O O Si Si Si Si O O O O O O O O Si O O Si Si Si O O Si O Si O O Hf O Hf Hf Hf Hf O Hf O Hf Hf O O Hf O Hf O Hf O Hf O O Hf O O O Hf O Hf O O O O O O O O O O Hf O O O O O O O O O O O Hf Hf Hf O Hf O O Hf O O O O Hf O Hf O Hf O O O Ge Ge Tc O Tc O O O O O O Tc O O Tc O O O O O O O O O O O O O O Tc Tc O O", "tags": "010100001001101001000101011101000010001111011110110101011011111010010011112211221221121212112222111112212221122121222111122212211112121112222121111111111111111111111111111111111", "positions_angstrom": [[2.121, 7.28, 5.436], [5.777, 7.149, 9.41], [10.264, 1.556, 8.171], [3.449, 2.924, 14.346], [2.691, 8.242, 7.926], [8.355, 8.876, 6.991], [4.831, 10.38, 6.32], [0.05, 10.174, 6.211], [9.056, 1.932, 11.65], [6.27, 8.581, 8.559], [0.687, 0.964, 6.948], [2.971, 9.512, 11.878], [1.598, 2.885, 10.045], [10.127, 7.461, 5.808], [4.106, 8.575, 12.52], [0.096, 8.623, 8.223], [5.405, 4.219, 6.586], [5.687, 3.55, 11.564], [1.073, 3.748, 7.776], [0.381, 2.865, 8.931], [3.674, 9.359, 5.742], [8.542, 3.289, 10.906], [3.021, 3.514, 5.913], [7.085, 6.754, 10.263], [0.8, 4.905, 5.453], [4.987, 2.478, 14.353], [3.04, 5.107, 17.078], [2.092, 2.712, 13.457], [0.868, 6.426, 6.02], [5.757, 2.719, 12.96], [1.425, 3.586, 6.201], [3.498, 0.993, 8.543], [4.831, 1.484, 5.846], [4.603, 10.494, 7.913], [6.996, 9.298, 14.233], [6.742, 6.724, 6.829], [9.913, 8.779, 6.761], [4.023, 2.496, 8.145], [3.043, 0.685, 10.053], [2.81, 5.289, 10.289], [8.386, 9.8, 12.0], [6.929, 3.067, 10.613], [6.857, 8.356, 7.073], [4.222, 3.27, 10.93], [3.445, 7.097, 12.237], [9.548, 3.495, 9.637], [5.96, 5.128, 11.954], [1.055, 6.288, 7.639], [3.031, 6.825, 10.685], [7.354, 5.954, 11.67], [1.317, 7.613, 8.529], [9.63, 0.454, 12.156], [0.813, 2.128, 5.798], [0.51, 0.111, 11.231], [2.126, 0.716, 7.69], [2.395, 1.408, 12.538], [2.066, 3.944, 12.384], [6.137, 9.443, 6.077], [5.683, 8.871, 12.037], [1.642, 7.478, 10.107], [2.145, 0.313, 11.388], [8.519, 4.798, 11.626], [5.693, 3.441, 15.489], [5.452, 5.758, 7.2], [7.244, 8.821, 12.67], [3.242, 7.932, 6.408], [4.287, 6.706, 6.593], [4.333, 7.537, 9.993], [4.372, 2.923, 6.602], [5.309, 5.519, 8.806], [2.671, 3.805, 10.89], [10.089, 0.527, 13.663], [7.284, 9.247, 18.301], [6.07, 2.636, 19.044], [2.604, 3.398, 24.542], [4.354, 4.812, 25.028], [4.553, 5.63, 20.996], [9.581, 3.087, 22.399], [4.353, 10.059, 25.042], [6.108, 5.924, 24.748], [6.199, 8.285, 22.453], [9.602, 3.394, 24.546], [0.853, 4.809, 25.028], [2.615, 8.478, 22.495], [10.054, 2.915, 16.504], [2.603, 0.672, 24.746], [9.633, 8.468, 22.418], [4.352, 8.685, 26.514], [0.836, 0.578, 21.135], [7.85, 3.436, 26.501], [4.318, 0.445, 21.31], [6.166, 9.663, 21.073], [9.604, 2.143, 26.13], [2.603, 8.646, 24.558], [4.35, 3.44, 26.499], [0.855, 10.058, 25.042], [7.928, 9.743, 22.883], [7.97, 7.239, 22.926], [2.684, 1.8, 20.866], [0.653, 5.676, 21.032], [4.357, 9.738, 22.946], [7.856, 4.81, 25.032], [0.853, 6.244, 26.559], [9.358, 4.569, 20.982], [4.354, 1.001, 26.559], [6.101, 3.4, 24.544], [6.101, 8.647, 24.559], [0.768, 4.524, 22.822], [7.724, 4.561, 22.838], [0.854, 1.0, 26.56], [0.856, 3.438, 26.499], [9.417, 6.96, 20.972], [2.604, 7.391, 26.138], [4.285, 1.977, 22.772], [7.859, 6.244, 26.562], [9.603, 0.667, 24.751], [6.106, 0.672, 24.748], [2.628, 4.79, 21.067], [1.05, 7.248, 22.233], [0.758, 6.188, 16.8], [0.845, 9.772, 22.888], [9.605, 5.922, 24.744], [9.602, 8.643, 24.557], [4.354, 6.245, 26.558], [6.015, 3.086, 22.453], [7.852, 10.057, 25.044], [6.104, 2.148, 26.129], [8.365, 5.941, 17.114], [2.598, 3.207, 22.415], [7.812, 2.002, 22.57], [1.337, 6.439, 19.287], [2.604, 2.148, 26.128], [2.603, 9.733, 20.97], [2.602, 5.924, 24.743], [4.261, 7.311, 22.132], [4.733, 10.43, 19.121], [7.91, 0.53, 21.095], [7.854, 0.998, 26.564], [9.605, 7.39, 26.138], [0.854, 8.685, 26.514], [6.106, 7.393, 26.139], [5.841, 4.086, 20.577], [7.849, 8.684, 26.515], [5.914, 1.678, 20.946], [8.084, 5.912, 21.646], [5.425, 9.739, 14.828], [6.877, 4.702, 16.115], [6.486, 6.562, 21.105], [9.966, 1.632, 15.383], [6.004, 6.112, 15.917], [1.33, 3.568, 19.019], [2.25, 2.142, 16.913], [3.989, 6.423, 19.208], [7.387, 1.104, 19.192], [5.091, 0.922, 14.728], [2.626, 6.438, 18.009], [8.066, 4.558, 14.954], [0.885, 2.013, 22.62], [6.002, 10.263, 17.94], [5.259, 9.358, 16.561], [4.063, 2.584, 18.791], [4.156, 8.791, 14.135], [7.655, 7.221, 12.659], [9.647, 1.758, 20.851], [4.472, 4.557, 22.845], [9.5, 7.519, 15.081], [9.635, 9.783, 20.903], [0.03, 0.319, 16.279], [2.82, 7.879, 17.194], [1.327, 0.813, 19.023], [6.103, 1.323, 17.171], [8.273, 1.561, 15.198], [0.781, 2.68, 14.336], [9.716, 6.993, 16.66], [2.266, 2.235, 18.574], [6.881, 3.984, 17.793], [9.76, 8.318, 17.687]]}, "structure_after_r2SCAN": {"cell_angstrom": [10.5, 10.5, 32.0], "elements": "O Si O O O O Si O O O Si O O O Si O O Si O Si O Si O O O Si O Si Si O Si Si O O O O Si O O O O O Si O O O O O Si Si Si Si O O O O O O O O Si O O Si Si Si O O Si O Si O O Hf O Hf Hf Hf Hf O Hf O Hf Hf O O Hf O Hf O Hf O Hf O O Hf O O O Hf O Hf O O O O O O O O O O Hf O O O O O O O O O O O Hf Hf Hf O Hf O O Hf O O O O Hf O Hf O Hf O O O Ge Ge Tc O Tc O O O O O O Tc O O Tc O O O O O O O O O O O O O O Tc Tc O O", "tags": "010100001001101001000101011101000010001111011110110101011011111010010011112211221221121212112222111112212221122121222111122212211112121112222121111111111111111111111111111111111", "positions_angstrom": [[2.121, 7.28, 5.436], [5.781, 7.139, 9.396], [10.264, 1.556, 8.171], [3.541, 2.867, 14.428], [2.691, 8.242, 7.926], [8.355, 8.876, 6.991], [4.831, 10.38, 6.32], [0.05, 10.174, 6.211], [9.122, 1.932, 11.651], [6.27, 8.581, 8.559], [0.687, 0.964, 6.948], [3.072, 9.515, 11.904], [1.592, 2.902, 10.071], [10.127, 7.461, 5.808], [4.196, 8.552, 12.519], [0.096, 8.623, 8.223], [5.405, 4.219, 6.586], [5.718, 3.518, 11.606], [1.073, 3.748, 7.776], [0.381, 2.865, 8.931], [3.674, 9.359, 5.742], [8.569, 3.272, 10.905], [3.021, 3.514, 5.913], [7.081, 6.726, 10.26], [0.8, 4.905, 5.453], [5.062, 2.373, 14.394], [3.391, 4.523, 17.048], [2.19, 2.671, 13.508], [0.868, 6.426, 6.02], [5.803, 2.663, 13.002], [1.425, 3.586, 6.201], [3.498, 0.993, 8.543], [4.831, 1.484, 5.846], [4.603, 10.494, 7.913], [7.161, 9.328, 14.149], [6.742, 6.724, 6.829], [9.913, 8.779, 6.761], [4.023, 2.496, 8.145], [3.074, 0.7, 10.067], [2.829, 5.279, 10.338], [8.481, 9.777, 11.922], [6.954, 3.025, 10.656], [6.857, 8.356, 7.073], [4.251, 3.255, 10.973], [3.495, 7.093, 12.244], [9.541, 3.494, 9.621], [6.01, 5.091, 11.998], [1.055, 6.288, 7.639], [3.05, 6.824, 10.693], [7.385, 5.931, 11.657], [1.317, 7.613, 8.529], [9.684, 0.454, 12.158], [0.813, 2.128, 5.798], [0.595, 0.115, 11.297], [2.126, 0.716, 7.69], [2.512, 1.377, 12.587], [2.135, 3.902, 12.443], [6.137, 9.443, 6.077], [5.767, 8.849, 12.015], [1.658, 7.472, 10.11], [2.229, 0.306, 11.42], [8.552, 4.78, 11.62], [5.846, 3.265, 15.579], [5.452, 5.758, 7.2], [7.344, 8.805, 12.599], [3.242, 7.932, 6.408], [4.287, 6.706, 6.593], [4.344, 7.535, 9.992], [4.372, 2.923, 6.602], [5.309, 5.519, 8.806], [2.693, 3.791, 10.922], [10.033, 0.524, 13.701], [7.356, 8.305, 18.361], [6.414, 1.95, 19.016], [3.007, 2.644, 24.594], [4.758, 4.058, 25.08], [4.938, 4.911, 21.038], [9.972, 2.345, 22.441], [4.757, 9.306, 25.093], [6.512, 5.17, 24.8], [6.584, 7.541, 22.508], [10.006, 2.641, 24.598], [1.257, 4.056, 25.08], [3.016, 7.759, 22.542], [10.374, 2.742, 16.637], [3.007, -0.082, 24.797], [10.057, 7.717, 22.468], [4.756, 7.932, 26.565], [1.229, -0.149, 21.176], [8.253, 2.683, 26.553], [4.731, -0.276, 21.336], [6.548, 8.94, 21.143], [10.008, 1.39, 26.182], [3.006, 7.892, 24.61], [4.754, 2.686, 26.551], [1.258, 9.304, 25.093], [8.329, 9.016, 22.919], [8.374, 6.512, 22.998], [3.095, 1.108, 20.916], [1.056, 4.938, 21.062], [4.754, 9.012, 22.994], [8.259, 4.056, 25.083], [1.257, 5.49, 26.611], [9.739, 3.84, 21.044], [4.758, 0.247, 26.61], [6.504, 2.646, 24.596], [6.505, 7.894, 24.61], [1.158, 3.77, 22.872], [8.12, 3.83, 22.901], [1.258, 0.246, 26.612], [1.26, 2.685, 26.551], [9.817, 6.23, 21.039], [3.008, 6.637, 26.189], [4.72, 1.237, 22.794], [8.263, 5.49, 26.614], [10.007, -0.087, 24.802], [6.509, -0.081, 24.8], [3.028, 4.086, 21.168], [1.458, 6.517, 22.277], [1.196, 5.785, 16.916], [1.252, 9.036, 22.948], [10.009, 5.168, 24.796], [10.005, 7.89, 24.608], [4.757, 5.491, 26.609], [6.418, 2.365, 22.479], [8.256, 9.304, 25.095], [6.508, 1.394, 26.18], [8.848, 5.377, 17.443], [3.004, 2.484, 22.463], [8.198, 1.258, 22.628], [1.738, 5.8, 19.389], [3.008, 1.395, 26.179], [3.0, 9.034, 21.035], [3.006, 5.17, 24.795], [4.66, 6.588, 22.191], [5.025, 9.701, 19.166], [8.297, -0.234, 21.173], [8.258, 0.245, 26.615], [10.009, 6.636, 26.189], [1.258, 7.932, 26.565], [6.509, 6.639, 26.191], [6.203, 3.374, 20.643], [8.253, 7.93, 26.567], [6.368, 0.962, 20.928], [8.486, 5.185, 21.708], [5.603, 9.67, 14.812], [7.144, 4.281, 16.323], [6.884, 5.832, 21.182], [10.06, 1.558, 15.448], [6.352, 5.736, 16.534], [1.642, 2.916, 19.249], [2.478, 1.638, 17.018], [4.324, 5.645, 19.264], [7.666, 0.169, 19.133], [5.163, 0.832, 14.833], [2.976, 5.813, 18.028], [8.261, 4.455, 15.101], [1.276, 1.272, 22.651], [6.362, 9.618, 18.047], [5.691, 9.011, 16.474], [4.38, 2.014, 18.86], [4.305, 8.745, 14.141], [7.731, 7.2, 12.632], [10.003, 1.019, 20.887], [4.868, 3.817, 22.912], [9.708, 7.143, 15.462], [10.038, 9.049, 20.975], [-0.037, 0.144, 16.272], [3.348, 7.287, 17.339], [1.715, 0.15, 19.086], [6.305, 0.8, 17.322], [8.359, 1.721, 15.346], [0.881, 2.586, 14.387], [10.084, 6.522, 16.971], [2.59, 1.627, 18.672], [7.281, 3.374, 17.907], [10.136, 7.769, 18.094]]}, "run_times": ["melt and quench of 2 cells with the learned potential PET-MAD, 64 runs (177 atoms): 2,318 to 9,558 s each on 4 vCPUs (AMD EPYC, Intel Xeon).", "r²SCAN relaxation, 124 runs (177 atoms): 171 to 2,116 s each on 16 vCPUs (AMD EPYC, Intel Xeon).", "HSE06 single point, 3 runs (177 atoms): 938 to 993 s each on 16 vCPUs (AMD EPYC)."]}